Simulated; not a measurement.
{"film": "amorphous In–Ga–Zn oxide (In:Ga:Zn = 1:4:1)", "defect": "an oxygen vacancy", "method": "Plane-wave PAW DFT in VASP 6.6.1, with the potentials In_d, Ga_d_GW, Zn, O and H, at 450 eV, in a periodic amorphous cell of about 72 metal atoms, made self-consistent at the one k-point (¼, ¼, ¼). Each run begins with a rough one in PBEsol, which in a charged cell gives a BRMIX warning, as it starts from neutral atoms. Every run is a single point at a structure that r²SCAN relaxed in our DFT code, in a cell that a learned potential had quenched. A defect's structure is a minimum from a search about one site. It needn't be the lowest there, nor its charge the stable one. The cell has one defect for about 100 O, and a uniform background cancels any charge. Its O are matched to the perfect film's by the least movement, which also names any vacant site, and a distance from the defect is from the nearest of that site and its H. r²SCAN and LAK are meta-GGAs, and HSE06 is a screened hybrid. A hyperfine coupling, as ESR or ENDOR sees it, is between the cell's one unpaired electron and a nucleus, with the atoms at rest, scalar relativity and no spin–orbit coupling. It has an isotropic (Fermi contact) part and a dipolar one, and its principal values include both. The core's polarisation is included for O, and left out for the metals. The nuclear g-factors are 5.586 for ¹H, −0.758 for ¹⁷O, 1.231 for ¹¹⁵In, 1.344 for ⁶⁹Ga and 0.350 for ⁶⁷Zn, from PySCF's table. An atom's spin is that within its own sphere, so the atoms' spins add up to less than one, and H's small sphere holds only about 37% of a neutral H atom's. The spread is the share of the atoms over which the spin lies, by the participation ratio of their spins' sizes. The pattern's standard deviation is that in field of all the ESR lines together, resolved splittings included, from the couplings of all the cell's In, Ga and H, taken as those isotopes, over all directions, at a g of 2 and in a much greater field. It isn't one line's width, and where one nucleus gives most of it, ESR may see separate lines. In, Ga and Zn count as bonded to O within 2.65, 2.35 and 2.5 Å, and to H within 2.45, 2.2 and 2.25, and H to O within 1.3.", "film's_making": "The film is modelled by 8 cubic, periodic and stoichiometric cells of 174 atoms, with no surface and no hydrogen of their own. A learned potential cooled each from a melt, at 10 K/ps from 1,900 to 700 K, at no pressure. r²SCAN relaxed the cells to zero pressure, though a cube keeps a shear stress of about 1 GPa, and aged them: it put a vacancy (neutral, and +2) or a proton at each O, or a hydride beside each metal atom, relaxed, undid that and relaxed again, and kept any form that was over 0.04 eV lower with no O–O or metal–metal bond. A wider search can still find lower ones. A sputtered or ALD film isn't made so, and its structure may differ.", "known_errors": "Such a form is almost never the stable one, and many sites have none. Of about 2,100, 99% lay over the mean of the two neighbouring charges in HSE06, and a neutral H atom by 1.7 to 3.2 eV. In eight small radicals in r²SCAN, each element's largest principal values were on average within 3% of those of PySCF with all electrons. In another, whose spin lies in a p orbital of O, r²SCAN's isotropic part there was 50% too large, and HSE06's 4%. At a Zn with spin in its d shell, the core's term that is left out can exceed the isotropic coupling. In six defects' cells in r²SCAN, four k-points moved the largest isotropic coupling by at most 3%, though in three the gap closed, so a larger cell, which wasn't tried, might not hold the electron so. LAK's and HSE06's values are at r²SCAN's structure, and would differ at their own. No second code has repeated a film.", "lab_check": "Against the largest principal values at ten nuclei, of interstitial Zn in ZnSe, H in CaF₂, muonium in MgO and the radicals ZnH, GaO and InO, HSE06's median miss was 5%, with eight within 30%, which passes our bars of 15% and three quarters. r²SCAN's was 5%, and LAK's 6%. But the only Ga and In among them, in GaO and InO, were 46 and 68% too small in HSE06, 30 and 44% in r²SCAN, and 10 and 12% in LAK. We found no measured coupling of a vacancy, or in a film.", "series": "Hyperfine couplings: oxygen vacancies in amorphous In–Ga–Zn oxide (In:Ga:Zn = 1:4:1)", "cell": {"name": "cell 2, site 164", "atoms_with_no_defect": "In12 Ga48 Zn12 O102", "side_Å": 12.82, "film's_density_g/cm³": 5.53}, "charge": "+1", "metals_about_the_vacant_site_in_the_perfect_film": "Ga3", "atoms_within_4_Å_of_the_defect_or_described_below,_by_their_numbers_in_this_cell,_xyz_in_Å": "the vacant site: 0.00 0.00 0.00; Ga 13: -0.03 -1.43 -1.05; Ga 26: 1.13 1.18 1.69; O 79: -0.67 1.34 2.10; O 137: 0.53 -2.58 0.41; Ga 33: 1.93 -1.61 1.29; O 169: 2.74 0.16 0.91; Ga 52: -2.31 0.52 1.72; O 144: -1.74 -1.88 -1.53; O 80: 1.56 2.54 0.50; O 154: 1.07 -0.69 2.75; O 88: -2.53 -1.31 1.25; O 103: -2.93 1.07 0.02; Ga 57: -2.05 2.01 -1.27; O 167: -1.15 1.33 -2.70; Zn 71: 0.77 1.16 -2.96; O 106: -1.12 3.22 -0.28; O 84: 0.99 -2.42 -2.27; O 155: 2.44 0.05 -2.46; Ga 34: 3.49 -0.03 -0.87; O 105: 2.99 -2.06 -0.28; Ga 56: -3.23 -1.87 -0.42; Zn 60: 0.64 3.71 -0.75; In 10: -0.65 -4.07 1.51; Ga 30: 3.74 0.08 -3.81; In 9: -2.56 1.90 -4.31", "electrons": "one more than O²⁻, OH⁻, H⁻ and H₂ need", "spin's_spread": {"r²SCAN": 0.023, "LAK": 0.024, "HSE06": 0.02}, "atom_with_the_most_spin_in_its_sphere": {"r²SCAN": "Ga 13", "LAK": "Ga 13", "HSE06": "Ga 13"}, "nuclei,_which_are_any_H_and_the_atoms_with_the_most_spin_or_contact_density": [{"nucleus": "⁶⁹Ga of atom 13", "neighbours": "O at 1.83, 1.88 and 1.95 Å; nearest metal Zn at 3.04 Å", "from_the_defect_Å": 1.77, "in_the_perfect_film": "O at 1.82, 1.83, 1.84 and 1.94 Å; nearest metal Ga at 2.96 Å", "moved_from_there_Å": 0.18, "spin_in_s,_p_and_d": {"r²SCAN": "0.157 0.133 0.000", "LAK": "0.161 0.129 -0.002", "HSE06": "0.161 0.133 0.003"}, "isotropic_coupling_MHz": {"r²SCAN": 3041, "LAK": 3187, "HSE06": 3105}, "principal_values_MHz": {"r²SCAN": [2960, 2961, 3203], "LAK": [3101, 3103, 3358], "HSE06": [3021, 3023, 3272]}}, {"nucleus": "¹⁷O of atom 144", "neighbours_(and_how_many_O_each_metal_has)": "Ga at 1.83 Å (3 O), Ga at 1.86 Å (4 O), Zn at 1.99 Å (4 O)", "from_the_defect_Å": 2.99, "in_the_perfect_film": "Ga at 1.82 Å (4 O), Ga at 1.88 Å (4 O), Zn at 1.98 Å (4 O)", "moved_from_there_Å": 0.08, "spin_in_s,_p_and_d": {"r²SCAN": "0.005 0.055 0.000", "LAK": "0.006 0.059 0.000", "HSE06": "0.006 0.053 0.000"}, "isotropic_coupling_MHz": {"r²SCAN": -48.4, "LAK": -51.2, "HSE06": -47.9}, "principal_values_MHz": {"r²SCAN": [-36.5, -37.3, -71.4], "LAK": [-39.6, -40.2, -73.9], "HSE06": [-36.3, -37.1, -70.3]}}, {"nucleus": "¹⁷O of atom 137", "neighbours_(and_how_many_O_each_metal_has)": "Ga at 1.92 Å (5 O), Ga at 1.95 Å (3 O), In at 2.19 Å (5 O)", "from_the_defect_Å": 2.67, "in_the_perfect_film": "Ga at 1.94 Å (4 O), Ga at 1.96 Å (5 O), In at 2.20 Å (5 O), Ga at 2.28 Å (6 O)", "moved_from_there_Å": 0.21, "spin_in_s,_p_and_d": {"r²SCAN": "0.006 0.052 0.000", "LAK": "0.006 0.056 0.000", "HSE06": "0.007 0.051 0.000"}, "isotropic_coupling_MHz": {"r²SCAN": -57.7, "LAK": -59.5, "HSE06": -58.6}, "principal_values_MHz": {"r²SCAN": [-47.0, -47.3, -78.7], "LAK": [-48.9, -49.2, -80.3], "HSE06": [-47.8, -48.2, -79.8]}}, {"nucleus": "⁶⁷Zn of atom 71", "neighbours": "O at 1.95, 1.97, 2.05 and 2.09 Å; nearest metal Ga at 3.21 Å", "from_the_defect_Å": 3.27, "in_the_perfect_film": "O at 1.94, 1.97, 2.04 and 2.08 Å; nearest metal Ga at 3.20 Å", "moved_from_there_Å": 0.06, "spin_in_s,_p_and_d": {"r²SCAN": "0.000 0.001 0.005", "LAK": "0.000 0.000 0.005", "HSE06": "0.001 0.001 0.004"}, "isotropic_coupling_MHz": {"r²SCAN": 1.3, "LAK": -1.6, "HSE06": 2.6}, "principal_values_MHz": {"r²SCAN": [0.0, 1.4, 2.6], "LAK": [-0.4, -1.6, -3.0], "HSE06": [1.4, 2.5, 3.9]}}, {"nucleus": "¹¹⁵In of atom 10", "neighbours": "O at 2.03, 2.09, 2.10, 2.19 and 2.29 Å; nearest metal Zn at 3.12 Å", "from_the_defect_Å": 4.39, "in_the_perfect_film": "O at 2.03, 2.09, 2.10, 2.20 and 2.27 Å; nearest metal Zn at 3.12 Å", "moved_from_there_Å": 0.08, "spin_in_s,_p_and_d": {"r²SCAN": "0.002 0.002 0.001", "LAK": "0.002 0.002 0.001", "HSE06": "0.002 0.002 0.001"}, "isotropic_coupling_MHz": {"r²SCAN": 66.0, "LAK": 54.2, "HSE06": 59.6}, "principal_values_MHz": {"r²SCAN": [62.8, 63.5, 71.6], "LAK": [51.0, 51.7, 60.0], "HSE06": [56.3, 56.8, 65.6]}}, {"nucleus": "⁶⁹Ga of atom 30", "neighbours": "O at 1.85, 1.87, 1.88 and 1.95 Å; nearest metal Ga at 2.93 Å", "from_the_defect_Å": 5.34, "in_the_perfect_film": "O at 1.85, 1.87, 1.88 and 1.95 Å; nearest metal Ga at 2.93 Å", "moved_from_there_Å": 0.04, "spin_in_s,_p_and_d": {"r²SCAN": "0.003 0.002 0.000", "LAK": "0.003 0.002 0.000", "HSE06": "0.002 0.002 0.000"}, "isotropic_coupling_MHz": {"r²SCAN": 54.8, "LAK": 52.4, "HSE06": 47.0}, "principal_values_MHz": {"r²SCAN": [53.1, 53.3, 58.0], "LAK": [50.5, 50.7, 56.0], "HSE06": [45.4, 45.6, 50.0]}}, {"nucleus": "¹¹⁵In of atom 9", "neighbours": "O at 2.11, 2.11, 2.13, 2.21 and 2.28 Å; nearest metal Ga at 3.08 Å", "from_the_defect_Å": 5.36, "in_the_perfect_film": "O at 2.06, 2.11, 2.14, 2.20, 2.28 and 2.62 Å; nearest metal Ga at 3.01 Å", "moved_from_there_Å": 0.06, "spin_in_s,_p_and_d": {"r²SCAN": "0.001 0.001 0.001", "LAK": "0.001 0.001 0.001", "HSE06": "0.001 0.001 0.000"}, "isotropic_coupling_MHz": {"r²SCAN": 40.8, "LAK": 34.4, "HSE06": 33.5}, "principal_values_MHz": {"r²SCAN": [39.0, 39.2, 44.0], "LAK": [32.5, 32.7, 38.2], "HSE06": [31.9, 32.0, 36.6]}}], "ESR_pattern's_standard_deviation_mT": {"whole": {"r²SCAN": 121.9, "LAK": 127.6, "HSE06": 124.4}, "without_the_nucleus_that_adds_most": {"r²SCAN": 9.1, "LAK": 7.5, "HSE06": 7.8}}, "run_times": ["r²SCAN single point with spin, and hyperfine couplings, in VASP (173 atoms): 1,526 s on 16 vCPUs (Intel Xeon).", "LAK single point with spin, and hyperfine couplings, in VASP (173 atoms): 1,715 s on 16 vCPUs (Intel Xeon).", "HSE06 single point with spin, and hyperfine couplings, in VASP (173 atoms): 4,015 s on 32 vCPUs (AMD EPYC)."]}